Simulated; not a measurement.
{"formula": "SnSeS", "space_group": "P6_3mc", "property": "pair of antisites", "of": {"defect": "S and Se on each other's sites", "charge": 0}, "method": {"name": "r²SCAN+rVV10 supercell, relaxed in a fixed cell", "program": "dft", "known_error": "It wasn't checked against measurement; in our tests larger cells changed it by up to 0.52 eV, and may change it by more where the two atoms aren't neighbours or leave their sites."}, "notes": ["Two nearby atoms of unlike elements, from among S and Se, were exchanged in a supercell of 72 atoms that repeats every 12.2 Å, and all atoms were relaxed in the fixed cell.", "Only the neutral defect was calculated, though in a crystal with a gap a charged one may cost less.", "The values leave out spin–orbit coupling.", "The remaining notes are on the crystal's structure and ground state.", "With spin–orbit coupling a gap in r²SCAN+rVV10 is usually too narrow, so it needn't be nearer the real one than the gap without."], "caution": "Some of these results are doubtful; see the notes after them.", "values": {"energy_to_exchange_two_nearby_atoms_eV": -0.1}, "structure": {"cell": {"a": 3.743, "c": 12.249}, "sites": [["Sn", "2b", "1/3", "2/3", 0], ["Se", "2b", "1/3", "2/3", 0.3701], ["S", "2a", 0, 0, 0.1184]], "relaxed_in": "r²SCAN+rVV10", "starting_structure": "a calculated one from the Open Quantum Materials Database"}, "ground_state": {"method": "r²SCAN+rVV10", "program": "dft", "energy_above_hull_meV_per_atom": 15, "magnetic_order": "none"}, "notes_on_the_results": {"notes": ["The cheapest pair is S–Se (3.76 Å), whose exchange takes −0.10 eV. Since that is below zero, the crystal is lower with some atoms exchanged than in this order.", "The mean distance to the atoms that were nearest to each site goes from 2.60 to 2.71 Å with Se on S's site (3 Sn) and from 2.68 to 2.57 Å with S on Se's site (3 Sn).", "The crystal's gap in r²SCAN+rVV10 is 1.02 eV, and the swap leaves no level deep in it, and no free electrons or holes.", "A learned potential (PET-OMat) gave DFT its first guesses, and found no other low minimum by pushing the atoms around this pair, leaving aside any in which it goes back. Also relaxed: S–Se (3.73 Å), 0.01 eV higher. The relaxation kept any symmetry that the pair has, which may be all that stops its atoms from going back.", "The remaining notes are on the crystal's structure and ground state.", "Another structure of this formula, one from OQMD in space group Pmn2_1, lies 10 meV per atom below the crystal.", "At its size, the gap in r²SCAN+rVV10 is typically 20 to 40% too narrow, by our tests, and can be under half the real one."]}, "run_times": {"this_property": ["The learned potential PET-OMat, relaxations of a supercell with an antisite pair (72 atoms, 2 defect positions): 31 s on 16 vCPUs (AMD EPYC).", "r²SCAN+rVV10 relaxation in a fixed cell, 3 runs (72 atoms, 2×2×2 k-mesh, 4 steps): 28 to 31 s each on 16 vCPUs (AMD EPYC), summing to 88 s.", "r²SCAN+rVV10 single point, 6 runs (72 atoms): from 35 s (2×2×2 k-mesh, spin-polarised) to 2.3 min (3×3×3 k-mesh) on 16 vCPUs, summing to 7.0 min.", "r²SCAN+rVV10 single point, 2 runs (6 atoms): 8 s (96 k-points) and 10 s (324 k-points) on 4 vCPUs (Intel Xeon).", "Together these used 2.4 vCPU-hours.", "Its runs, timed or not, include those on the perfect crystal."]}}